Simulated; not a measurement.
{"formula": "MnTi4Se8", "space_group": "F-43m", "property": "magnetocrystalline anisotropy and orbital moments", "method": {"name": "r²SCAN with spin–orbit coupling, in the projected form, by second variation, summed by tetrahedra", "program": "dft", "known_error": "On 20 ferromagnetic metals in our tests, given their measured structures and orders, it had the measured easy direction for 16 and the anisotropy constant within a factor of two for 10, but another order can reverse its sign. r²SCAN has no unique form for spins that can tilt. On 60 random magnets with small cells, in the DFT code but with smearing, older PAW data and coarser k-meshes, the spin–orbit part in its multicollinear form, which we trust less, differed from the projected form's by a median of 21%, and had the other sign for 6. In the projected form, second variation came within 10% of self-consistent runs for 56 of the 58 of those that had both."}, "notes": ["The anisotropy is for 0 K, and includes the dipolar energy. We haven't tested the orbital moments against measurements.", "An element's sites are numbered as they come in the structure.", "The remaining notes are on the crystal's structure and ground state.", "Without a U, r²SCAN can turn an insulating sulfide or selenide with moments into a metal, as r²SCAN did GaV₄S₈ in our tests, though most such metals had no gap in HSE06 either.", "r²SCAN can give a metal moments that are too large, or that the real one lacks, and can choose the wrong order."], "caution": "Some of these results are doubtful; see the notes after them.", "structure": {"cell": {"a": 10.575}, "sites": [["Mn", "4a", 0, 0, 0], ["Ti", "16e", 0.3844, 0.3844, 0.3844], ["Se", "16e", 0.1346, 0.1346, 0.1346], ["Se", "16e", 0.6233, 0.6233, 0.6233]], "relaxed_in": "r²SCAN", "starting_structure": "a calculated one from the Alexandria database"}, "values": {"anisotropy_constant_MJ_per_m3": 0.014, "anisotropy_energy_meV_per_magnetic_atom": 0.0051, "easy_axis": "a", "direction_is_clear_of_the_k_point_error": false, "spin_magnetisation_T": 0.28, "orbital_moments_μB": {"spins along a": {"Mn": 0.014, "Ti": -0.009, "Se1": 0.003, "Se2": 0.003}, "spins along b": {"Mn": 0.013, "Ti": -0.012, "Se1": 0.003, "Se2": 0.003}}}, "ground_state": {"method": "r²SCAN", "program": "dft", "energy_above_hull_meV_per_atom": 31, "magnetic_order": "ferromagnetic"}, "notes_on_the_results": {"notes": ["Spin–orbit coupling is added to the collinear state by second variation. In r²SCAN the spin moments within atomic spheres are Mn 4.17, Ti 0.51, Se2 −0.04 μB. The magnetic atoms are taken to be those of Mn and Ti.", "The easy axis comes out as a. Spins at right angles to it, along b, cost 0.0051 meV per magnetic atom more, so K = 0.0138 MJ/m³, to within about 0.0301 from the k-points and how they are summed. K is too near its error, so which direction is easier isn't settled. The order has less symmetry than the crystal, and these directions are for one of its domains.", "In meV per magnetic atom, the energy along b less that along a is made of +0.0009 from spin–orbit coupling in second variation with smearing, +0.0040 from removing the smearing and +0.0003 from the dipolar fields between the atoms (without a sample's shape). Half the change in each element's spin–orbit energy is Mn +0.0000, Ti −0.0034, Se +0.0041. That splits what two elements cause together equally between them, and would add up to the first part if second order were exact. The shares leave out what removing the smearing adds, so they are at best a rough guide to which element causes the anisotropy.", "Orbital moments are means over a site's atoms, projected on orthogonalised (Löwdin) atomic orbitals, in second variation, and positive where parallel to the atom's spin.", "The anisotropy field 2|K|/M would be 0.126 T and the hardness 0.48, but no field, magnetic hardness or energy product is given as a value, since K's sign isn't settled.", "The elements' parts nearly cancel, so second variation may be far off a self-consistent result.", "The dipolar part is summed over the spin density of the run without spin–orbit coupling. It leaves out each atom's field on itself, taking an atom to be all the points that lie nearest to it.", "In its projected form, r²SCAN sees the spin density only along the direction that is being tested, so a tilt of the spins away from that direction has no exchange field.", "The finest k-mesh has 1,000 points. The directions' energies are summed on it by tetrahedra, which have no smearing but converge more slowly with the k-mesh. The density, the spin and orbital moments and the elements' shares have a Gaussian smearing of 0.1 eV. The PAW data and the cutoff, of 528 eV, are the defaults of the DFT code.", "The remaining notes are on the crystal's structure and ground state.", "The crystal lies 31 meV per atom above another structure of this formula, one built by analogy with a form of FeTi₄Se₈, in space group C2/m.", "A distortion to a lower symmetry strains the crystal by up to 0.4% and shifts atoms by up to 0.05 Å, which is averaged out in the structure that is given."]}, "run_times": {"this_property": ["r²SCAN single point (13 atoms, 5×5×5 k-mesh, spin-polarised): 92 s on 4 vCPUs (Intel Xeon).", "NumPy and SciPy, dipolar sum over the spin density: 26 s on 4 vCPUs (Intel Xeon).", "r²SCAN single point with force-theorem magnetic anisotropy, continued from the converged state (13 atoms, 5×5×5 k-mesh, 10×10×10 k-mesh for the non-self-consistent bands, spin-polarised): 11 min on 4 vCPUs (Intel Xeon).", "Together these used 50 vCPU-minutes."]}}